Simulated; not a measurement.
{"formula": "CaY2Al", "space_group": "Immm", "property": "electric field gradients and quadrupole couplings", "method": {"name": "r²SCAN", "program": "dft", "known_error": "In our tests on 74 crystals, 83 quadrupole couplings of various elements lay typically 10% from the measured ones, and within 25% four times in five, though small ones can be far off."}, "notes": ["The gradients are for atoms at rest. Vzz is the tensor's principal value of largest size. A coupling is the size of eQVzz/h, for the isotope's tabulated quadrupole moment Q (Stone, IAEA, INDC(NDS)-0833, 2021)."], "caution": "Some of these results are doubtful; see the notes after them.", "values": {"sites": {"Ca": {"Vzz_1e21_V_per_m2": 2.5, "asymmetry": 0.53, "isotope": "43Ca", "quadrupole_coupling_size_MHz": 2.46, "highest_NQR_line_MHz": 0.512}, "Y": {"Vzz_1e21_V_per_m2": 9.41, "asymmetry": 0.29}, "Al": {"Vzz_1e21_V_per_m2": -1.01, "asymmetry": 0.52, "Vzz_axis": "along c", "isotope": "27Al", "quadrupole_coupling_size_MHz": 3.57, "highest_NQR_line_MHz": 1.02}}}, "structure": {"cell": {"a": 3.766, "b": 5.457, "c": 11.649}, "sites": [["Ca", "2a", 0, 0, 0], ["Y", "4j", 0.5, 0, 0.2909], ["Al", "2c", 0.5, 0.5, 0]], "relaxed_in": "r²SCAN", "starting_structure": "a calculated one from the Alexandria database"}, "ground_state": {"method": "r²SCAN", "program": "dft", "energy_above_hull_meV_per_atom": 113, "magnetic_order": "none"}, "notes_on_the_results": {"notes": ["By Löwdin's projections, Al's p orbital along the axis of Vzz holds 0.90 electrons, and the two across it 0.82 each on average. These counts move charge from anions to cations, so they compare only between sites with like neighbours, and to about 0.03 electron. In our tests an imbalance of under 0.2 electron followed the gradient poorly.", "At Ca and Y, a coarser mesh of k-points may change the gradient by up to a quarter, or by 0.04 × 10²¹ V/m² where it is small."]}, "run_times": {"this_property": ["r²SCAN single point with electric field gradients, 2 runs (4 atoms): 10 s (3,645 k-points) and 24 s (9,000 k-points) on 16 vCPUs (Intel Xeon).", "r²SCAN single point (4 atoms, 1,728 k-points): 36 s on 4 vCPUs (Intel Xeon).", "Together these used 11 vCPU-minutes."]}}